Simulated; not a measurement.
{"formula": "La2SiO5", "space_group": "C2/c", "property": "point defect", "of": {"defect": "Si vacancy"}, "method": {"name": "r²SCAN supercell at one k-point, searched from several starting structures in PBEsol, corrected for its size, and set against HSE06's band edges", "program": "VASP 6.6.1, with our DFT code for the band edges and the permittivity, and pydefect 0.10.1 for the correction", "known_error": "This sort of defect wasn't checked systematically, but donors' levels deeper than 0.1 eV were 0.4 eV from measured ones on average, and anion vacancies' 0.6 eV; formation energies were 0.5 eV off for Schottky and Frenkel pairs, nearly all in halides, and a like calculation of neutral oxygen vacancies was 0.8 eV off."}, "notes": ["Charges from +4 to −4 were calculated, in a supercell of 96 atoms whose images lie 11.1 Å apart. There, at one mean-value k-point, away from Γ, VASP relaxed 71 defect structures with PBEsol, and then, with r²SCAN, the best at each charge that the defect held. A relaxation stops, often at its first step in the second functional, once it is predicted to gain under 4 meV more in the first or 8 meV in the second, and that gain is counted. One that runs out of steps may have up to 50 meV left. The size correction (after Kumagai and Oba) uses a static permittivity of 13 to 22 by axis.", "Only the nearest neighbours are listed, so longer bonds may be left out.", "The remaining notes are on the crystal's structure and ground state.", "The gap in r²SCAN is typically 20 to 30% too narrow, by our tests."], "caution": "Some of these results are doubtful; see the notes after them.", "values": {"stable_charges": null, "transition_levels": null, "formation_energy_with_fermi_level_at_valence_band_top_eV": null, "formation_energy_with_fermi_level_in_mid_gap_eV": null}, "structure": {"cell": {"a": 14.846, "b": 7.052, "c": 11.072, "beta": 121.6}, "sites": [["La", "8f", 0.0369, 0.2495, 0.4628], ["La", "8f", 0.1461, 0.1235, 0.8313], ["Si", "8f", 0.1787, 0.4153, 0.3126], ["O", "8f", 0.0167, 0.0891, 0.8947], ["O", "8f", 0.0964, 0.5143, 0.1589], ["O", "8f", 0.118, 0.2203, 0.3124], ["O", "8f", 0.1913, 0.4448, 0.9386], ["O", "8f", 0.2067, 0.13, 0.6649]], "relaxed_in": "r²SCAN", "starting_structure": "a calculated one from the Alexandria database"}, "ground_state": {"method": "r²SCAN", "program": "our DFT code", "energy_above_hull_meV_per_atom": 23, "magnetic_order": "none"}, "notes_on_the_results": {"notes": ["The band edges are HSE06's, by our DFT code, 6.3 eV apart. Aligned by the mean electrostatic potential, HSE06's valence-band top lies 0.73 eV below r²SCAN's, and its conduction-band bottom 0.41 eV above r²SCAN's, whose gap is 5.15 eV with the supercell's settings. Unless it is said below, a deep level stays put while those edges move, so its depth changes by that edge's shift.", "The defect's levels aren't settled, since at a charge of +4, +3, +2, +1, −1, −2 and −3 a run didn't finish or didn't settle.", "The study goes on without counting those runs of the defect, so none of the numbers below is settled. As the Fermi level rises through the gap, the defect's charge goes from +4 to +3, then +2, then +1, then 0, then −1, then −3, then −4. (+4/+3) lies 0.02 eV above the valence-band top and 6.26 eV below the conduction-band bottom. (+3/+2) lies 0.88 eV above the valence-band top and 5.40 eV below the conduction-band bottom. (+2/+1) lies 1.51 eV above the valence-band top and 4.77 eV below the conduction-band bottom. (+1/0) lies 2.00 eV above the valence-band top and 4.28 eV below the conduction-band bottom. (0/−1) lies 2.21 eV above the valence-band top and 4.07 eV below the conduction-band bottom. (−1/−3) lies 2.49 eV above the valence-band top and 3.79 eV below the conduction-band bottom. It takes more than one electron at once, but there the charge −2 lies 0.01 eV higher, so near that a negative U isn't shown. (−3/−4) lies 2.69 eV above the valence-band top and 3.59 eV below the conduction-band bottom. But one of the defect's orbitals is on the border between those that move with their band edge and those that don't, which leaves its level (+4/+3) unsettled.", "At a charge of −4, its 4 nearest O (at first 1.62 to 1.64 Å away) move by 0.2 to 0.7 Å outwards. At a charge of −3, with one unpaired electron and 74% of the atoms' spin on one O, one O atom nearby moves 1.0 Å, and then has 1 O at 2.41 Å and 3 La at 2.51 to 2.70 Å, while one other O atom moves 1.0 Å away from the site. At a charge of −1, with one unpaired electron and 94% of the atoms' spin on two O, one O atom nearby moves 1.3 Å, and then has 1 O at 1.33 Å. At a charge of 0, one O atom nearby moves 1.8 Å, into the empty site, and then has 2 O at 1.45 to 1.48 Å. At a charge of +1, with one unpaired electron and 80% of the atoms' spin on two O, one O atom nearby moves 1.7 Å, and then has 1 O at 1.45 Å, while one other O atom moves 1.3 Å, and 4 atoms have between them formed 2 O–O bonds of 1.35 to 1.45 Å.", "Formation energy, not settled: 2.17 eV with the Fermi level in mid-gap (0.44 eV at the valence-band top and −10.40 eV at the conduction-band bottom), under the conditions of growth that favour the defect most, with a chemical potential, counted from the element at 0 K, of −7.84 eV for Si, in equilibrium with O₂ gas at 1000 K and 1 bar and solid La₄SiO₈ (structure by analogy). Under the conditions that favour it least, it costs 7.84 eV more. Where the energy is below zero, the defect would form until it had moved the Fermi level.", "At a charge of −3 the defect can capture an electron from the conduction-band bottom, which frees 3.59 eV. Its luminescence isn't settled, since its levels aren't, so these numbers are only for information. The atoms then move, by 4.8 amu^½ Å in mass-weighted distance, and give 1.62 eV to phonons, so the emission peaks at 1.97 eV. Of that relaxation, 0.37 eV is the correction for the cell's size, mostly for the ions' polarisation beyond it. The motion and its forces are only those within the cell. By the forces that set off that motion, the phonons' mean energy is 43 meV, and so the Huang–Rhys factor is 38. That makes the band 0.62 eV wide at half its height in the cold, and 0.75 eV at 300 K. The two states' parabolas cross 0.60 eV up, which is the classical barrier to capture without light. Any error in HSE06's gap passes into these energies.", "At a charge of +4, +3, +2, +1, 0, −1, −2 and −3 at least one starting structure didn't settle, or rearranged the whole cell, and is left out. At a charge of −2 or above, the vacancy's holes can bond the anions around it in many ways. So further starting structures brought those anions together, or moved one towards the empty site. The most promising new structures, if any, were also relaxed in r²SCAN, and count where it finds them clearly lower. A still lower one isn't ruled out. Much of the conduction-band bottom lies on La, whose 4f levels r²SCAN misplaces, so the defect's levels are less sure than usual. That near the valence-band top, and at so high a charge, (+4/+3) may not lie in the gap at all, given the error of the correction for the cell's size.", "The remaining notes are on the crystal's structure and ground state.", "The crystal lies 23 meV per atom above another structure of this formula, one from the Materials Project in space group P2_1/c."]}, "run_times": {"this_property": ["Our DFT code, r²SCAN single point (32 atoms, 24 k-points): 18 s on 4 vCPUs (AMD EPYC).", "Our DFT code, HSE06 single point with band energies (32 atoms, 12 k-points, bands at 1 k-point): 3.1 min on 16 vCPUs (AMD EPYC).", "Our DFT code, r²SCAN single point with band energies (32 atoms, 45 k-points, bands at 4 k-points): 12 s on 16 vCPUs (AMD EPYC).", "Our DFT code, r²SCAN DFPT Γ-point phonons, permittivity and Born charges with their ground state (32 atoms, 24 k-points, further k-points of its own for the field's response): 1.7 min on 16 vCPUs (AMD EPYC).", "pydefect, finite-size charge corrections, 53 runs: 2 to 4 s each on 4 vCPUs (AMD EPYC), summing to 2.4 min.", "Its runs, timed or not, include those on the perfect crystal, and any on an element, but not those behind its hull of competing phases."]}}